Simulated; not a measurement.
{"formula": "Ca2MgAs2", "space_group": "Cmc2_1", "property": "point defect", "of": {"defect": "Li on Mg's site"}, "method": {"name": "r²SCAN+rVV10 supercell at one k-point, searched from several starting structures in PBEsol, corrected for its size, and set against HSE06's band edges", "program": "VASP 6.6.1, with our DFT code for the band edges and the permittivity, and pydefect 0.10.1 for the correction", "known_error": "Twenty-four acceptors' levels were 0.26 eV from measured ones on average, and mostly too deep; formation energies were 0.5 eV off for Schottky and Frenkel pairs, nearly all in halides, and a like calculation of neutral oxygen vacancies was 0.8 eV off."}, "notes": ["Charges from +1 to −1 were calculated, in a supercell of 50 atoms whose images lie 11.0 Å apart. There, at one mean-value k-point, away from Γ, VASP relaxed eight defect structures with PBEsol, and then, with r²SCAN+rVV10, the best at each charge that the defect held. A relaxation stops, often at its first step in the second functional, once it is predicted to gain under 4 meV more in the first or 8 meV in the second, and that gain is counted. One that runs out of steps may have up to 50 meV left. The size correction (after Kumagai and Oba) uses a static permittivity of 14.3 to 15.1 by axis.", "Only the nearest neighbours are listed, so longer bonds may be left out.", "The remaining notes are on the crystal's structure and ground state.", "The gap in r²SCAN+rVV10 is typically 20 to 30% too narrow, by our tests."], "structure": {"cell": {"a": 4.284, "b": 16.198, "c": 7.205}, "sites": [["Ca", "4a", 0, 0.0345, 0], ["Ca", "4a", 0, 0.2013, 0.3364], ["Mg", "4a", 0, 0.4022, 0.157], ["As", "4a", 0, 0.1767, 0.7513], ["As", "4a", 0, 0.4383, 0.7918]], "relaxed_in": "r²SCAN+rVV10", "starting_structure": "a calculated one, made by putting other elements into a structure from the Materials Project or the Crystallography Open Database and relaxing it with the learned potential PET-OMat"}, "values": {"host_band_gap_eV": 1.9, "stable_charges": [0, -1], "transition_levels": [{"charges": "0/-1", "above_valence_band_eV": 0.04, "below_conduction_band_eV": 1.86, "kind": "shallow acceptor"}], "formation_energy_with_fermi_level_at_valence_band_top_eV": {"0": 1.08, "-1": 1.12}, "formation_energy_with_fermi_level_in_mid_gap_eV": 0.17, "growth_for_these_energies": {"favours_the_defect": "most", "chemical_potentials_from_elements_at_0_K_eV": {"Li": -1.04, "Mg": -0.99}, "in_equilibrium_with": ["solid CaMg₂As₂ from the Materials Project", "solid Ca₄As₃ from the Materials Project", "solid LiCaAs from the Materials Project"]}}, "ground_state": {"method": "r²SCAN+rVV10", "program": "our DFT code", "energy_above_hull_meV_per_atom": 0, "magnetic_order": "none"}, "notes_on_the_results": {"notes": ["Aligned by the mean electrostatic potential, HSE06's valence-band top lies 0.19 eV below r²SCAN+rVV10's, and its conduction-band bottom 0.12 eV above r²SCAN+rVV10's, whose gap is 1.59 eV with the supercell's settings. Unless it is said below, a deep level stays put while those edges move, so its depth changes by that edge's shift.", "The level (0/−1) is shallow: no deeper state of its hole was found by a search that began in PBEsol, and a hydrogen-like model with a calculated band mass of 0.66 free-electron masses binds it by roughly 0.041 eV.", "At a charge of −1, it has 4 As at 2.56 to 2.81 Å, where Mg had 4 As at 2.58 to 2.76 Å.", "With the Fermi level less than 0.78 eV below the conduction-band bottom its energy is below zero, so it would form until it had pushed the Fermi level back."]}, "run_times": {"this_property": ["Our DFT code, r²SCAN single point, 2 runs (10 atoms): 10 s (48 k-points) and 23 s (162 k-points) on 4 vCPUs (AMD EPYC).", "Our DFT code, r²SCAN single point with band energies, 4 runs (10 atoms, 48 k-points): from 9 s (bands at 7 k-points) to 32 s (bands at 67 k-points) on 4 vCPUs (AMD EPYC), summing to 66 s.", "Our DFT code, HSE06 single point with band energies (10 atoms, 48 k-points, bands at 2 k-points): 75 s on 16 vCPUs (AMD EPYC).", "Our DFT code, r²SCAN single point with band energies (10 atoms, 80 k-points, bands at 4 k-points): 14 s on 4 vCPUs (AMD EPYC).", "Our DFT code, r²SCAN DFPT Γ-point phonons, permittivity and Born charges with their ground state (10 atoms, 60 k-points, further k-points of its own for the field's response): 41 s on 16 vCPUs (AMD EPYC).", "pydefect, finite-size charge corrections, 7 runs: 2 to 3 s each on 4 vCPUs (Intel Xeon), summing to 15 s.", "Its runs, timed or not, include those on the perfect crystal, and any on an element, but not those behind its hull of competing phases."]}}